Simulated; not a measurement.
{"formula": "Rb2CrO4", "space_group": "Pnma", "property": "phonon spectrum", "method": {"name": "harmonic phonons by finite displacements in r²SCAN", "program": "The DFT code for the forces and phonopy 4.13 for the interpolation, with our own scripts for the force constants and sums", "known_error": "In our tests of r²SCAN on insulators without moments, the highest optical frequency at Γ, without any longitudinal shift, was typically 1.3% from the measured one (91 crystals) and the entropy at 298 K 1.2% (62), with nine in ten within about 6 and 4%, but one soft polar mode was 30% too low."}, "notes": ["The force constants are from frozen waves at 8 distinct wavevectors, on a superlattice that is at least 12 Å across.", "The LO–TO splitting is from Born charges and ε∞ found by perturbation theory with r²SCAN.", "The optical frequencies at Γ are without the shift of the longitudinal modes.", "The sums over the modes are given whether or not the crystal survives to each temperature, and leave out anharmonicity and thermal expansion.", "An instability between the calculated wavevectors could be missed, as could a weak one to a uniform strain.", "The Debye temperature is that of a Debye spectrum with the same mean frequency, and can lie far from the usual one, which rests on the sound waves.", "The dispersion's lines are in the reciprocal axes of the conventional cell, and run from Γ up to the wave that doubles the primitive cell. A point with * is interpolated, which is least sure for the lowest branches, and can make a real mode imaginary. At ζ = 0 the longitudinal modes have their shift for that direction.", "Wavevectors q are in the reciprocal axes of the conventional cell.", "The remaining notes are on the crystal's structure and ground state.", "In a chromate or an alkali metal's vanadate, the gap in r²SCAN can be too wide, as four were by 15 to 23% in our tests."], "structure": {"cell": {"a": 8.007, "b": 6.042, "c": 10.714}, "sites": [["Rb", "4c", 0.0161, 0.25, 0.1964], ["Rb", "4c", 0.3327, 0.25, 0.9106], ["Cr", "4c", 0.2666, 0.25, 0.5786], ["O", "4c", 0.2053, 0.25, 0.4319], ["O", "4c", 0.471, 0.25, 0.5863], ["O", "8d", 0.1928, 0.0279, 0.6476]], "relaxed_in": "r²SCAN", "starting_structure": "a measured one from the Crystallography Open Database"}, "values": {"has_imaginary_modes": false, "highest_frequency_cm-1": 976, "optical_frequencies_at_gamma_cm-1": [34, 42, 48, 51, 52, 57, 60, 64, 65, 67, 68, 71, 72, 73, 74, 75, 78, 80, 84, 84, 87, 88, 91, 100, 103, 103, 104, 105, 106, 106, 108, 112, 113, 115, 117, 118, 120, 120, 120, 122, 124, 132, 136, 138, 140, 353, 354, 355, 357, 357, 359, 360, 365, 397, 398, 398, 398, 399, 399, 402, 405, 409, 410, 413, 413, 905, 906, 907, 908, 912, 917, 918, 918, 918, 920, 922, 922, 937, 937, 953, 967], "highest_longitudinal_frequency_at_gamma_cm-1": 976, "frequencies_at_zone_boundary_cm-1": {"q = (0, 0, 1/2)": [25, 25, 29, 29, 50, 50, 53, 53, 55, 55, 64, 64, 70, 70, 70, 70, 74, 74, 78, 78, 80, 80, 81, 81, 88, 88, 100, 100, 103, 103, 106, 106, 110, 110, 111, 111, 117, 117, 118, 118, 122, 122, 131, 131, 135, 135, 151, 151, 354, 354, 356, 356, 358, 358, 363, 363, 398, 398, 398, 398, 400, 400, 404, 404, 409, 409, 413, 413, 906, 906, 908, 908, 915, 915, 918, 918, 918, 918, 930, 930, 947, 947, 968, 968], "q = (1/2, 0, 0)": [37, 37, 38, 38, 50, 50, 59, 59, 60, 60, 65, 65, 70, 70, 73, 73, 76, 76, 78, 78, 78, 78, 86, 86, 92, 92, 100, 100, 103, 103, 103, 103, 108, 108, 112, 112, 113, 113, 115, 115, 119, 119, 123, 123, 138, 138, 156, 156, 354, 354, 357, 357, 357, 357, 363, 363, 396, 396, 397, 397, 402, 402, 404, 404, 406, 406, 409, 409, 906, 906, 908, 908, 914, 914, 918, 918, 918, 918, 930, 930, 956, 956, 966, 966], "q = (0, 1/2, 0)": [41, 41, 45, 45, 55, 55, 57, 57, 62, 62, 66, 66, 67, 67, 71, 71, 78, 78, 80, 80, 80, 80, 87, 87, 96, 96, 97, 97, 105, 105, 106, 106, 110, 110, 112, 112, 116, 116, 123, 123, 130, 130, 131, 131, 137, 137, 138, 138, 353, 353, 356, 356, 360, 360, 363, 363, 393, 393, 397, 397, 401, 401, 406, 406, 410, 410, 414, 414, 906, 906, 907, 907, 913, 913, 916, 916, 928, 928, 932, 932, 940, 940, 970, 970], "q = (0, 1/2, 1/2)": [42, 42, 51, 51, 52, 52, 57, 57, 61, 61, 61, 61, 69, 69, 71, 71, 74, 74, 78, 78, 84, 84, 87, 87, 94, 94, 98, 98, 106, 106, 107, 107, 112, 112, 113, 113, 116, 116, 118, 118, 127, 127, 133, 133, 138, 138, 140, 140, 354, 354, 355, 355, 361, 361, 362, 362, 392, 392, 398, 398, 400, 400, 406, 406, 410, 410, 414, 414, 905, 905, 907, 907, 912, 912, 916, 916, 927, 927, 936, 936, 938, 938, 970, 970], "q = (1/2, 0, 1/2)": [43, 43, 44, 44, 46, 46, 48, 48, 63, 63, 68, 68, 68, 68, 70, 70, 79, 79, 79, 79, 83, 83, 88, 88, 89, 89, 93, 93, 103, 103, 104, 104, 110, 110, 110, 110, 116, 116, 118, 118, 122, 122, 125, 125, 141, 141, 146, 146, 355, 355, 356, 356, 358, 358, 363, 363, 396, 396, 397, 397, 402, 402, 404, 404, 406, 406, 408, 408, 906, 906, 908, 908, 917, 917, 918, 918, 918, 918, 928, 928, 958, 958, 963, 963], "q = (1/2, 1/2, 0)": [54, 54, 54, 54, 58, 58, 58, 58, 66, 66, 66, 66, 72, 72, 72, 72, 79, 79, 79, 79, 89, 89, 89, 89, 95, 95, 95, 95, 102, 102, 102, 102, 108, 108, 108, 108, 117, 117, 117, 117, 130, 130, 130, 130, 139, 139, 139, 139, 356, 356, 356, 356, 362, 362, 362, 362, 395, 395, 395, 395, 405, 405, 405, 405, 406, 406, 406, 406, 906, 906, 906, 906, 914, 914, 914, 914, 934, 934, 934, 934, 956, 956, 956, 956], "q = (1/2, 1/2, 1/2)": [55, 55, 55, 55, 58, 58, 58, 58, 65, 65, 65, 65, 70, 70, 70, 70, 77, 77, 77, 77, 88, 88, 88, 88, 98, 98, 98, 98, 104, 104, 104, 104, 110, 110, 110, 110, 116, 116, 116, 116, 130, 130, 130, 130, 138, 138, 138, 138, 356, 356, 356, 356, 361, 361, 361, 361, 396, 396, 396, 396, 403, 403, 403, 403, 407, 407, 407, 407, 906, 906, 906, 906, 914, 914, 914, 914, 930, 930, 930, 930, 958, 958, 958, 958]}, "dispersion_cm-1": {"(ζ, 0, 0)": {"ζ = 0": [0, 0, 0, 34, 42, 48, 51, 52, 57, 61, 65, 65, 67, 68, 71, 72, 73, 74, 75, 78, 80, 84, 87, 88, 88, 91, 100, 103, 103, 104, 105, 106, 106, 108, 112, 114, 115, 117, 119, 120, 120, 122, 124, 126, 132, 136, 140, 171, 353, 354, 355, 357, 357, 359, 360, 365, 397, 398, 398, 398, 399, 399, 402, 405, 410, 411, 413, 413, 905, 906, 907, 908, 912, 917, 918, 918, 918, 920, 922, 937, 937, 953, 967, 976], "ζ = 1/4*": [20, 21, 39, 40, 43, 50, 52, 54, 58, 60, 63, 63, 68, 70, 70, 73, 75, 75, 76, 79, 80, 84, 86, 90, 92, 92, 96, 101, 102, 103, 103, 104, 108, 109, 109, 113, 114, 116, 116, 119, 120, 122, 122, 123, 135, 137, 145, 167, 353, 355, 356, 356, 358, 359, 359, 365, 396, 397, 397, 397, 400, 401, 403, 405, 409, 409, 410, 411, 905, 906, 908, 908, 913, 917, 917, 918, 918, 918, 924, 935, 946, 956, 963, 974], "ζ = 1/2": [37, 37, 38, 38, 50, 50, 59, 59, 60, 60, 65, 65, 70, 70, 73, 73, 76, 76, 78, 78, 78, 78, 86, 86, 92, 92, 100, 100, 103, 103, 103, 103, 108, 108, 112, 112, 113, 113, 115, 115, 119, 119, 123, 123, 138, 138, 156, 156, 354, 354, 357, 357, 357, 357, 363, 363, 396, 396, 397, 397, 402, 402, 404, 404, 406, 406, 409, 409, 906, 906, 908, 908, 914, 914, 918, 918, 918, 918, 930, 930, 956, 956, 966, 966]}, "(0, ζ, 0)": {"ζ = 0": [0, 0, 0, 34, 42, 48, 51, 52, 57, 61, 64, 65, 67, 68, 72, 73, 74, 75, 77, 78, 82, 84, 84, 87, 88, 91, 100, 103, 104, 105, 106, 106, 107, 108, 112, 113, 115, 119, 120, 120, 120, 122, 124, 132, 136, 139, 140, 157, 353, 354, 355, 357, 357, 359, 360, 365, 397, 398, 398, 399, 399, 399, 402, 405, 409, 410, 413, 413, 905, 906, 907, 907, 912, 918, 918, 918, 920, 922, 922, 937, 937, 953, 967, 973], "ζ = 1/4*": [25, 27, 35, 48, 49, 50, 53, 54, 59, 66, 66, 68, 68, 69, 70, 72, 72, 73, 78, 79, 82, 88, 89, 89, 90, 90, 96, 99, 104, 105, 105, 110, 111, 112, 112, 114, 115, 115, 116, 120, 124, 126, 127, 132, 136, 138, 139, 150, 353, 355, 355, 358, 358, 360, 360, 364, 394, 396, 398, 398, 400, 403, 404, 406, 408, 410, 412, 413, 905, 906, 907, 907, 913, 915, 916, 918, 924, 927, 928, 933, 939, 946, 966, 973], "ζ = 1/2": [41, 41, 45, 45, 55, 55, 57, 57, 62, 62, 66, 66, 67, 67, 71, 71, 78, 78, 80, 80, 80, 80, 87, 87, 96, 96, 97, 97, 105, 105, 106, 106, 110, 110, 112, 112, 116, 116, 123, 123, 130, 130, 131, 131, 137, 137, 138, 138, 353, 353, 356, 356, 360, 360, 363, 363, 393, 393, 397, 397, 401, 401, 406, 406, 410, 410, 414, 414, 906, 906, 907, 907, 913, 913, 916, 916, 928, 928, 932, 932, 940, 940, 970, 970]}, "(0, 0, ζ)": {"ζ = 0": [0, 0, 0, 34, 42, 49, 51, 52, 57, 61, 64, 65, 67, 68, 71, 72, 73, 74, 78, 78, 80, 84, 84, 87, 88, 91, 100, 103, 103, 104, 105, 106, 107, 108, 113, 115, 117, 119, 120, 120, 120, 122, 124, 130, 132, 139, 140, 161, 353, 354, 355, 357, 357, 359, 360, 365, 397, 398, 398, 399, 399, 399, 402, 405, 409, 410, 413, 413, 905, 907, 907, 908, 912, 917, 918, 918, 918, 922, 922, 937, 937, 953, 967, 969], "ζ = 1/4*": [13, 16, 27, 35, 35, 49, 52, 55, 57, 59, 63, 67, 67, 69, 72, 73, 74, 74, 75, 79, 79, 84, 84, 85, 86, 91, 97, 102, 103, 103, 106, 106, 107, 109, 113, 113, 117, 118, 119, 119, 121, 123, 129, 130, 133, 138, 142, 158, 353, 354, 356, 357, 357, 359, 361, 365, 397, 398, 398, 398, 400, 400, 402, 405, 409, 410, 413, 413, 905, 907, 908, 908, 913, 917, 918, 918, 918, 918, 926, 933, 941, 951, 967, 969], "ζ = 1/2": [25, 25, 29, 29, 50, 50, 53, 53, 55, 55, 64, 64, 70, 70, 70, 70, 74, 74, 78, 78, 80, 80, 81, 81, 88, 88, 100, 100, 103, 103, 106, 106, 110, 110, 111, 111, 117, 117, 118, 118, 122, 122, 131, 131, 135, 135, 151, 151, 354, 354, 356, 356, 358, 358, 363, 363, 398, 398, 398, 398, 400, 400, 404, 404, 409, 409, 413, 413, 906, 906, 908, 908, 915, 915, 918, 918, 918, 918, 930, 930, 947, 947, 968, 968]}}, "density_of_states": {"bin_width_cm-1": 50, "percent_of_modes": [4, 28, 24, 0, 0, 0, 0, 15, 9, 0, 0, 0, 0, 0, 0, 0, 0, 0, 16, 3]}, "mean_frequency_cm-1": 320, "mean_frequency_by_element_cm-1": {"Rb": 80, "Cr": 445, "O": 408}, "debye_temperature_of_the_mean_frequency_K": 614, "widest_gap_cm-1": 491, "branch_groups": [{"branches": 48, "range_cm-1": [0, 171], "kinetic_energy_percent": {"Rb": 50, "O": 39, "Cr": 11}}, {"branches": 8, "range_cm-1": [353, 365], "kinetic_energy_percent": {"O": 100}}, {"branches": 12, "range_cm-1": [392, 414], "kinetic_energy_percent": {"O": 78, "Cr": 22}}, {"branches": 16, "range_cm-1": [905, 976], "kinetic_energy_percent": {"O": 75, "Cr": 25}}], "zero_point_energy_meV_per_atom": 59.5, "vibrational_free_energy_meV_per_atom": {"50 K": 59, "100 K": 54, "200 K": 35, "298 K": 8, "600 K": -113, "1000 K": -328}, "vibrational_entropy_J_per_K_mol_atoms": {"50 K": 5.1, "100 K": 12.6, "200 K": 23.1, "298 K": 30.4, "600 K": 45.4, "1000 K": 57.5}, "isochoric_heat_capacity_J_per_K_mol_atoms": {"50 K": 8.4, "100 K": 13.0, "200 K": 17.2, "298 K": 19.6, "600 K": 22.9, "1000 K": 24.1}, "isochoric_specific_heat_at_298_K_J_per_g_K": 0.478, "mean_on_site_force_constant_N_per_m": {"Rb": 37, "Cr": 1020, "O": 255}, "rms_displacement_along_one_axis_at_298_K_Å": {"Rb": 0.143, "Cr": 0.113, "O": 0.164}, "rms_displacement_along_one_axis_at_0_K_Å": {"Rb": 0.053, "Cr": 0.045, "O": 0.076}, "rms_displacement_by_axis_at_298_K_Å": {"Rb": {"a": 0.134, "b": 0.149, "c": 0.146}, "Cr": {"a": 0.109, "b": 0.117, "c": 0.112}, "O": {"a": 0.158, "b": 0.169, "c": 0.166}}}, "measured": ["Measured: standard entropy 218 J/(mol K), or 31.1 J/(K·mol of atoms) (orthorhombic, 298 K)."], "ground_state": {"method": "r²SCAN", "program": "dft", "energy_above_hull_meV_per_atom": 0, "magnetic_order": "none"}, "notes_on_the_results": {"notes": ["The zone's boundary is listed only where a wave doubles the cell. The softest mode there has 56% of its kinetic energy on Rb, 26% on O and 18% on Cr, and moves the atoms mostly along b. O moves furthest."]}, "run_times": {"this_property": ["r²SCAN single point (28 atoms, 32 k-points): 36 s on 4 vCPUs (AMD EPYC).", "r²SCAN single point, 109 runs: from 13 s (28 atoms, 32 k-points) to 39 s (56 atoms, 16 k-points) on 16 vCPUs, summing to 43 min.", "r²SCAN DFPT permittivity and Born charges with their ground state (28 atoms, 24 k-points, further k-points of its own for the field's response): 29 s on 16 vCPUs (AMD EPYC).", "phonopy, phonon spectrum and thermal properties from given force constants (28 atoms): 5 s on 4 vCPUs (AMD EPYC).", "phonopy, phonon density of states from given force constants (28 atoms): 2 s on 4 vCPUs (AMD EPYC).", "phonopy, phonon dispersion from given force constants (28 atoms): 2 s on 4 vCPUs (AMD EPYC).", "Together these used 12 vCPU-hours."]}}